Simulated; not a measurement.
{"series": "Rh(acac)(CO)* → Rh(CO)* + acac* (acac is acetylacetonate, C5H7O2), on the clean faces of conductors", "what_changes": "the face", "about": "These values are gathered from the members' own records, and the series may have further members that aren't given here. A pair of members is compared in the methods that have both. The methods disagree on it if two put it in opposite orders, each by more than any stated margin, and it's otherwise too close to tell if one is within that margin. Signs are counted likewise. A percentage is null where the mean size is within the margin. Agreement between methods doesn't show that they're right.", "quantities": [{"quantity": "the reaction's energy, in eV", "methods_and_checks": ["Plane-wave PAW DFT. rev-vdW-DF2 made the structures and vibrations, from starts that learned potentials proposed, and r²SCAN+rVV10, optB88-vdW and RPBE are single points on those structures. optB88-vdW is close kin to rev-vdW-DF2, so their agreement shows little, and RPBE has no dispersion, so it binds large fragments too weakly. A star marks what is adsorbed. Each fragment is alone in its cell on a clean face, where a film that grows is crowded and rough. Energies are electronic, with no zero-point energy unless they say so. Against 9 binding energies of H, O and small molecules on Ru, Rh and Ir, derived from measurements, the mean absolute error was 0.33 eV (29% of the mean size) in rev-vdW-DF2, 0.49 (43%) in r²SCAN+rVV10, 0.33 (29%) in optB88-vdW and 0.29 (25%) in RPBE. In rev-vdW-DF2, all of them were too strong. RPBE's error is mostly that of NH₃ and two alkanes, which it binds too weakly or not at all. In rev-vdW-DF2, 7 differences between them of over 0.2 eV (0.61 on average) were 25% off, and 100% had the right sign. So rev-vdW-DF2 missed our pass mark (0.2 eV and 25%, with differences under 50% off and 85% right in sign). Trends between faces are barely tested. No measured case had a halogen, a precursor or a large ligand, or was on Mo or a compound. In all 26 whole reactions that were checked against tabulated enthalpies (of metal halides, carbonyls and RuO₄), all four methods put the way from the gaseous precursor to the film too far uphill, by a mean 1.6 to 1.9 eV a molecule (47% to 57% of the mean size). Their spread doesn't show this error, and how it's shared among the steps is unknown."], "members": [{"member": "MnP-type RhSi(011)", "rev-vdW-DF2": 0.24, "r²SCAN+rVV10": 0.31, "optB88-vdW": 0.31, "RPBE": 0.41}, {"member": "Rh(100)", "rev-vdW-DF2": 0.37, "r²SCAN+rVV10": 0.38, "optB88-vdW": 0.4, "RPBE": 0.32}, {"member": "Rh(111)", "rev-vdW-DF2": 0.49, "r²SCAN+rVV10": 0.48, "optB88-vdW": 0.56, "RPBE": 0.58}, {"member": "Rh(211)", "rev-vdW-DF2": -0.15, "r²SCAN+rVV10": -0.19, "optB88-vdW": -0.09, "RPBE": -0.19}, {"member": "RhAl(110)", "rev-vdW-DF2": 0.28, "r²SCAN+rVV10": 0.38, "optB88-vdW": 0.27, "RPBE": 0.38}], "agreement": {"margin": 0.05, "all methods but RPBE": {"on_each_member's_sign": {"agree": 5, "disagree": 0}, "on_each_pair's_order": {"agree": 8, "disagree": 0, "too_close_to_tell": 2}}, "all methods": {"on_each_member's_sign": {"agree": 5, "disagree": 0}, "on_each_pair's_order": {"agree": 7, "disagree": 2, "too_close_to_tell": 1}}, "r²SCAN+rVV10 against rev-vdW-DF2": {"on_each_member's_sign": {"agree": 5, "disagree": 0}, "on_each_pair's_order": {"agree": 8, "disagree": 0, "too_close_to_tell": 2}, "mean_difference": 0.026, "mean_absolute_difference_as_percent_of_the_mean_size": 15.0, "mean_absolute_difference_in_changes_between_members_as_percent_of_their_mean_size": 25.5}, "optB88-vdW against rev-vdW-DF2": {"on_each_member's_sign": {"agree": 5, "disagree": 0}, "on_each_pair's_order": {"agree": 9, "disagree": 0, "too_close_to_tell": 1}, "mean_difference": 0.044, "mean_absolute_difference_as_percent_of_the_mean_size": 15.7, "mean_absolute_difference_in_changes_between_members_as_percent_of_their_mean_size": 14.2}, "RPBE against rev-vdW-DF2": {"on_each_member's_sign": {"agree": 5, "disagree": 0}, "on_each_pair's_order": {"agree": 7, "disagree": 2, "too_close_to_tell": 1}, "mean_difference": 0.054, "mean_absolute_difference_as_percent_of_the_mean_size": 29.4, "mean_absolute_difference_in_changes_between_members_as_percent_of_their_mean_size": 41.1}}}, {"quantity": "the barrier, as the rise from the reactants to the highest of them, the top and the products, in eV", "methods_and_checks": ["Plane-wave PAW DFT. rev-vdW-DF2 made the structures and vibrations, from starts that learned potentials proposed, and r²SCAN+rVV10, optB88-vdW and RPBE are single points on those structures. optB88-vdW is close kin to rev-vdW-DF2, so their agreement shows little, and RPBE has no dispersion, so it binds large fragments too weakly. A star marks what is adsorbed. Each fragment is alone in its cell on a clean face, where a film that grows is crowded and rough. Energies are electronic, with no zero-point energy unless they say so. Against 15 barriers of small molecules on Ru, Rh, Ir and NiAl, derived from measurements (three are those of functionals that match molecular beams, one of them RPBE), the mean absolute error was 0.41 eV (46% of the mean size) in rev-vdW-DF2, 0.50 (55%) in r²SCAN+rVV10, 0.35 (39%) in optB88-vdW and 0.16 (18%) in RPBE. On average rev-vdW-DF2 put the 7 from the gas 0.56 eV (77%) too low, the 5 splittings on the surface 0.29 eV (31%) too low and the 3 recombinations 0.28 eV (22%) too high. In rev-vdW-DF2, 29 differences between them of over 0.2 eV (0.87 on average) were 58% off, and 86% had the right sign. So rev-vdW-DF2 missed our pass mark (0.2 eV and 25%, with differences under 50% off and 85% right in sign). RPBE met it. Trends between faces are barely tested. No measured case had a halogen, a precursor or a large ligand, or was on Mo or a silicide. In all 26 whole reactions that were checked against tabulated enthalpies (of metal halides, carbonyls and RuO₄), all four methods put the way from the gaseous precursor to the film too far uphill, by a mean 1.6 to 1.9 eV a molecule (47% to 57% of the mean size). Their spread doesn't show this error, and how it's shared among the steps is unknown."], "members": [{"member": "MnP-type RhSi(011)", "r²SCAN+rVV10": 1.48, "optB88-vdW": 1.25, "RPBE": 0.86}, {"member": "Rh(100)", "note": "The Rh–O distance is already 2.59 Å in the minimum before this saddle, which is past what counts as a bond.", "rev-vdW-DF2": 0.82, "r²SCAN+rVV10": 0.75, "optB88-vdW": 0.84, "RPBE": 0.91}, {"member": "Rh(111)", "r²SCAN+rVV10": 0.99, "optB88-vdW": 0.94, "RPBE": 0.83}, {"member": "Rh(211)", "rev-vdW-DF2": 0.37, "r²SCAN+rVV10": 0.36, "optB88-vdW": 0.39, "RPBE": 0.47}, {"member": "RhAl(110)", "rev-vdW-DF2": 0.74, "r²SCAN+rVV10": 0.84, "optB88-vdW": 0.58, "RPBE": 0.43}]}]}